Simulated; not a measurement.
{"formula": "Li2Np2VS6", "space_group": "C2/m", "property": "refractive index and optical absorption", "method": {"name": "r²SCAN by independent particles, moved to HSE06's gap, without excitons, local fields, phonons or spin–orbit coupling", "program": "dft", "known_error": "We have no test on magnets, and in our tests on 54 other crystals with direct gaps over 1.2 eV, it missed the refractive index measured below the gap by 3% on average."}, "notes": ["Spin–orbit coupling, which is left out, splits a partly filled f shell, and may change the gap and this spectrum markedly.", "HSE06 can open a false gap in a magnetic chalcogenide, pnictide or intermetallic compound of V, Cr, Fe, Co or Ni that is really a metal, or make a real gap far too wide: in one of our tests three times the measured one.", "The onsets share the error of HSE06's gap. We have no test on such magnets, and in our tests on four magnetic dioxides of actinides HSE06 missed the measured gap by 0.3 eV on average.", "Coordinates of k are in the reciprocal axes of the conventional cell.", "The remaining notes are on the crystal's structure and ground state.", "A partly filled 5f shell has several states in r²SCAN, and a calculation can end in one that is up to 0.1 eV per atom above the lowest, with another gap and another ranking of the magnetic orders.", "The ground state's moments on neptunium are the spins alone, without the orbital moments that spin–orbit coupling brings. The real moments on neptunium, and their order, may be quite different, or they may vanish.", "r²SCAN puts the filled 5f levels of neptunium too high and the empty ones too low, so the real gap may be much wider than r²SCAN's.", "r²SCAN can choose the wrong magnetic order, or give one to a crystal that really has none."], "caution": "Some of these results are doubtful; see the notes after them.", "structure": {"cell": {"a": 6.647, "b": 11.442, "c": 6.488, "beta": 108.26}, "sites": [["Li", "4g", 0, 0.1558, 0], ["Np", "4h", 0, 0.3354, 0.5], ["V", "2c", 0, 0, 0.5], ["S", "4i", 0.2322, 0, 0.2609], ["S", "8j", 0.2295, 0.1613, 0.738]], "relaxed_in": "r²SCAN", "starting_structure": "a calculated one from the Alexandria database"}, "values": {"refractive_index_at_long_wavelengths": 2.71, "electronic_permittivity": 7.4, "refractive_index_at_589_nm": 3.39, "refractive_index_at_589_nm_by_polarisation": {"perpendicular to the ab plane": 2.41, "along a": 3.75, "along b": 4.0}, "birefringence_at_long_wavelengths": 0.579, "birefringence_at_589_nm": 1.591, "abbe_number": null, "onset_of_direct_absorption_at_1_per_μm_eV": 1.43, "onset_above_band_gap_eV": 0.07, "onset_of_direct_absorption_at_10_per_μm_eV": 1.92, "direct_absorption_at_589_nm_per_μm": 17, "efficiency_of_an_ideal_solar_cell_0.5_μm_thick_by_direct_absorption_percent": 31.0}, "ground_state": {"method": "r²SCAN", "program": "dft", "energy_above_hull_meV_per_atom": 55, "magnetic_order": "ferromagnetic", "kind_of_order_is_decided_in_this_method": false}, "notes_on_the_results": {"notes": ["Every transition is moved up by 1.02 eV, which makes the least direct gap 1.39 eV, as in HSE06. The band gap in HSE06 is 1.36 eV, and without phonons nothing is absorbed between the two.", "The transition across r²SCAN's least direct gap, at the zone-boundary point k = (0, 0, 0.5), is forbidden or nearly so: its Kane energy 2|p|²/m is under 0.01 eV. No transition at that point up to 3.0 eV higher has a mean Kane energy of 1 eV.", "Some polarisation reaches 1 per μm at 1.42 eV, and at 1.58 eV all of them do, a spread of 0.16 eV. The first polarisation lies along a and the last perpendicular to the ab plane, 89° apart.", "Up to 8 eV, the mean ε₂, smoothed by 0.1 eV, has peaks of 8.0 at 2.3 eV and 6.5 at 5.8 eV.", "Light of 589 nm lies above the direct gap, so the index there is the real part of a complex one, which we haven't tested and which can change fast with the wavelength. The mean index doesn't rise from 656 nm to 486, where it is 3.19 and 1.97, so it has no Abbe number.", "The mean indices, the absorption, its onsets and the efficiency are from n and k averaged over the three principal polarisations, whose permittivities are the eigenvalues of the complex tensor. The electronic permittivity is the mean of those eigenvalues in the static limit, and so needn't be the mean index squared. At 589 nm the three polarisations have indices of 2.41, 3.75 and 4.00, and coefficients 4πk/λ of 4.0, 16 and 29 per μm. The onsets that are given for single polarisations are for linear ones, which needn't be these. Where the polarisations differ much, a real film or powder can be far from their mean, depending on its grains' size and orientation.", "Sunlight (AM1.5G) offers 34.3 mA/cm² above the band gap of 1.36 eV, of which a film 500 nm thick on a mirror, with no reflection at its front, absorbs 31.7. With only the radiative loss of a perfect absorber with that gap, a film's efficiency would be 31.0%. That is as uncertain as the absorption near the edge.", "The shift exceeds the gap that it corrects, so the strength of the absorption near the edge is uncertain. Where that absorption is strong, the index is uncertain too, even at long wavelengths. In a magnet one shift for all transitions is crude, and those within an ion's own shell, which colour many such crystals, are missing. With Np, spin–orbit coupling could lower the edge by anything from almost nothing to about 1.2 eV, and no value from this spectrum is corrected for that. If p, d or f levels of Np form a band edge, spin–orbit coupling mixes them, which can brighten a weak or forbidden transition, though not one that parity forbids, and can shrink the spread between polarisations. r²SCAN misplaces the f levels of Np, so the transitions from or to them are unreliable.", "The remaining notes are on the crystal's structure and ground state.", "The magnetic order is undecided, since the lowest states are too close to rank with confidence."]}, "run_times": {"this_property": ["HSE06 single point with band energies, 2 runs (11 atoms, 30 k-points, bands at 5 k-points, spin-polarised): 2.1 to 16 min each on 16 vCPUs.", "PBEsol+U single point, 4 runs (11 atoms, 18 k-points, spin-polarised): 11 to 75 s each on 4 vCPUs (Intel Xeon), summing to 2.9 min.", "PBEsol+U search for the lowest filling of the orbitals (11 atoms, 18 k-points, spin-polarised, light settings): 30 s on 4 vCPUs (Intel Xeon).", "r²SCAN single point with independent-particle optics, 2 runs (11 atoms, 192 k-points, spin-polarised): 62 s (1 k-point for the optics, 43 empty bands) and 11 min (74 empty bands, k·p interpolation between the k-points) on 16 vCPUs (Intel Xeon).", "Together these used 8.3 vCPU-hours."]}}